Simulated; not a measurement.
{"formula": "BaSr2RhO5", "space_group": "Immm", "property": "relaxed structure and formation energy", "method": {"name": "r²SCAN", "program": "dft", "known_error": "On oxides and halides in our tests, it missed measured formation enthalpies by 0.07 eV per atom and volumes by 1% on average. Its competing phases and elements may have used any of our builds. Put on one zero, their energies agreed within 0.13 meV per atom in nine of ten, but about one magnetic run in fifty ended in another state."}, "notes": ["A learned potential took the relaxation's first steps, and DFT finished it. No distortion of lower symmetry was looked for, except any that an order of spins or orbitals brings, so the crystal may be unstable against one.", "The hull is built from a list of measured and predicted phases of these elements, in the same method. Most of those were relaxed by a learned potential and then loosely by DFT, which in a few left the potential's cell as it was.", "In our tests the cohesive energies of 22 transition metals missed by 0.4 eV per atom on average, and a compound carries its elements' errors in proportion.", "A label such as O1 counts that element's sites, in the structure's order.", "The formation energy is relative to bcc Ba, fcc Sr (ferromagnetic in r²SCAN, unlike the real metal; the moments lower that metal by about 8 meV per Sr atom), fcc Rh and O₂ molecules.", "Our list of phases has no other structure of this formula, so none was compared.", "Its gap is called direct or indirect in the zone of the magnetic cell, which is 4 times as large as the crystal's primitive cell and folds its bands.", "The calculation leaves out spin–orbit coupling, which is strong on Rh, and can change or remove the moments, and with them the order and any gap.", "r²SCAN can choose the wrong magnetic order, or give one to a crystal that really has none."], "caution": "Some of these results are doubtful; see the notes after them.", "values": {"formation_energy_eV_per_atom": -2.381, "energy_above_hull_meV_per_atom": 0, "cohesive_energy_eV_per_atom": 5.19, "band_gap_eV": 0.26, "gap_is_direct": false, "least_direct_gap_eV": 0.28, "density_g_per_cm3": 6.06, "volume_Å3_per_atom": 15.08, "magnetic_order": "antiferromagnetic", "kind_of_order_is_decided_in_this_method": true, "net_moment_μB_per_formula_unit": 0.0, "dimensions_of_bonding": 3, "is_polar": false, "nearest_neighbours_Å": {"Rh–O": 1.91, "Sr–O": 2.47, "Ba–O": 2.9}, "neighbours": {"Ba": "10 O (8 at 2.90 and 2 at 3.00 Å)", "Sr": "7 O (2 at 2.47, 1 at 2.53 and 4 at 2.59 Å)", "Rh": "6 O (2 at 1.91 and 4 at 2.07 Å) [RhO₆ octahedron, angles 86 to 94°]", "O1": "2 Rh at 1.91 Å (180° apart), 2 Sr at 2.53 Å and 2 Ba at 3.00 Å", "O2": "1 Rh at 2.07 Å, 3 Sr (1 at 2.47 and 2 at 2.59 Å) and 2 Ba at 2.90 Å"}, "shortest_distances_of_other_pairs_Å": {"Sr–Rh": 3.17, "Ba–Rh": 3.56, "Sr–Sr": 3.66, "Ba–Ba": 3.82, "Rh–Rh": 3.82, "Ba–Sr": 3.89}, "lowest_mixture_of_other_formulas": [{"formula": "Sr4RhO6", "space_group": "R-3c", "share_of_atoms": 0.56, "formation_energy_eV_per_atom": -2.512, "structure_is_from": "the Materials Project"}, {"formula": "Ba4Rh3O10", "space_group": "P2_1/c", "share_of_atoms": 0.236, "formation_energy_eV_per_atom": -2.0, "structure_is_by_analogy": true}, {"formula": "Ba3SrRhO6", "space_group": "R-3c", "share_of_atoms": 0.204, "formation_energy_eV_per_atom": -2.458, "structure_is_by_analogy": true}], "energy_above_that_mixture_meV_per_atom": -1}, "structure": {"cell": {"a": 3.821, "b": 6, "c": 11.838}, "sites": [["Ba", "2a", 0, 0, 0], ["Sr", "4j", 0.5, 0, 0.2867], ["Rh", "2c", 0.5, 0.5, 0], ["O", "2d", 0.5, 0, 0.5], ["O", "8l", 0, 0.2356, 0.3728]], "relaxed_in": "r²SCAN", "before_relaxation": {"source": "a calculated one, made by putting other elements into a structure from the Materials Project or the Crystallography Open Database and relaxing it with the learned potential PET-OMat", "space_group": "Immm", "cell": {"a": 3.873, "b": 6.026, "c": 11.963}, "sites": [["Ba", "2a", 0, 0, 0], ["Sr", "4j", 0.5, 0, 0.2877], ["Rh", "2c", 0.5, 0.5, 0], ["O", "2d", 0.5, 0, 0.5], ["O", "8l", 0, 0.2355, 0.3728]]}}, "notes_on_the_results": {"notes": ["Through its 10 O, Ba shares faces with 2 Ba, 4 Sr and 4 Rh, edges with 4 Sr, and corners with 2 Ba and 8 Sr. Through its 7 O, Sr shares faces with 2 Ba and 2 Rh, edges with 2 Ba and 6 Sr, and corners with 4 Ba, 1 Sr and 2 Rh. Through its 6 O, Rh shares faces with 4 Ba and 4 Sr, and corners with 4 Sr and 2 Rh (Rh–O–Rh 180°).", "The relaxed crystal is itself among the listed phases, one from Alexandria.", "In its magnetic order, a distortion shifts atoms by up to 0.02 Å, which is averaged out in the structure that is given. Before that averaging, Rh has 6 O (1 at 1.89, 1 at 1.93 and 4 at 2.07 Å).", "Without a U, the gap in r²SCAN of a compound with moments on an open d shell can be several times too narrow."]}, "run_times": {"relaxation_and_ground_state": ["r²SCAN single point, 5 runs: from 8 s (9 atoms, 64 k-points, spin-polarised) to 17 s (18 atoms, 64 k-points, spin-polarised, light settings) on 4 vCPUs (AMD EPYC), summing to 63 s.", "r²SCAN single point, 8 runs (spin-polarised): from 10 s (18 atoms, 64 k-points, light settings) to 33 s (36 atoms, 100 k-points) on 16 vCPUs (AMD EPYC), summing to 2.5 min.", "r²SCAN relaxation, 4 runs (spin-polarised): from 18 s (9 atoms, 320 k-points, 5 steps) to 43 s (36 atoms, 36 k-points, 5 steps) on 16 vCPUs (AMD EPYC), summing to 1.9 min.", "r²SCAN single point with band energies, 2 runs (36 atoms, 100 k-points, spin-polarised): 55 s (bands at 43 k-points) and 88 s (bands at 99 k-points) on 16 vCPUs (AMD EPYC).", "Together these used 1.9 vCPU-hours."]}}